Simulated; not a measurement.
{"formula": "BaSnS2", "space_group": "Pm", "property": "refractive index and optical absorption", "method": {"name": "r²SCAN+rVV10 by independent particles, moved to HSE06's gap, without excitons, local fields, phonons or spin–orbit coupling", "program": "dft", "known_error": "In our tests on 54 crystals with direct gaps over 1.2 eV, it missed the refractive index measured below the gap by 3% on average, while Abbe numbers were about a quarter too high, and absorption near the edge was often only half the measured."}, "notes": ["The onsets share the error of HSE06's gap. In our tests on 150 semiconductors to which it gave 1 to 4 eV, HSE06 missed the measured gap by 0.3 eV on average, and was up to about 1 eV too narrow in ionic ones.", "Coordinates of k are in the reciprocal axes of the conventional cell."], "caution": "Some of these results are doubtful; see the notes after them.", "values": {"refractive_index_at_long_wavelengths": 2.78, "electronic_permittivity": 7.75, "refractive_index_at_589_nm": 3.15, "refractive_index_at_589_nm_by_polarisation": {"at 51° from c": 2.79, "at 36° from a": 2.91, "along b": 3.68}, "birefringence_at_long_wavelengths": 0.399, "birefringence_at_589_nm": 0.884, "abbe_number": null, "onset_of_direct_absorption_at_1_per_μm_eV": 1.33, "onset_above_band_gap_eV": 0.04, "onset_of_direct_absorption_at_10_per_μm_eV": 2.21, "direct_absorption_at_589_nm_per_μm": 8.0, "efficiency_of_an_ideal_solar_cell_0.5_μm_thick_by_direct_absorption_percent": 31.3}, "structure": {"cell": {"a": 4.353, "b": 4.347, "c": 6.107, "beta": 105.54}, "sites": [["Ba", "1a", 0, 0, 0], ["Sn", "1b", 0.3706, 0.5, 0.4716], ["S", "1a", 0.7244, 0, 0.4508], ["S", "1b", 0.4631, 0.5, 0.8879]], "relaxed_in": "r²SCAN+rVV10", "starting_structure": "a calculated one from the Alexandria database"}, "ground_state": {"method": "r²SCAN+rVV10", "program": "dft", "energy_above_hull_meV_per_atom": 8, "magnetic_order": "none"}, "notes_on_the_results": {"notes": ["Every transition is moved up by 0.28 eV, which makes the least direct gap 1.32 eV, as in HSE06. The band gap in HSE06 is 1.29 eV, and without phonons nothing is absorbed between the two.", "The transition across r²SCAN+rVV10's least direct gap, at a point near k = (0.49, 0, −0.4), is allowed: its Kane energy 2|p|²/m is 1.55 eV, as a mean over polarisations.", "Some polarisation reaches 1 per μm at 1.32 eV, and at 1.46 eV all of them do, a spread of 0.14 eV. The first polarisation lies nearly perpendicular to the bc plane and the last nearly perpendicular to the ab plane, 88° apart.", "Up to 8 eV, the mean ε₂, smoothed by 0.1 eV, has peaks of 8.8 at 3.4 eV and 8.1 at 4.9 eV.", "Light of 589 nm lies above the direct gap, so the index there is the real part of a complex one, which we haven't tested and which can change fast with the wavelength. The mean index rises by 0.0749 from 656 to 486 nm, for an Abbe number of 28.7, which doesn't count, since the crystal absorbs at or near those wavelengths.", "Sunlight (AM1.5G) offers 36.1 mA/cm² above the band gap of 1.29 eV, of which a film 500 nm thick on a mirror, with no reflection at its front, absorbs 34.3. With only the radiative loss of a perfect absorber with that gap, a film's efficiency would be 31.3%.", "Spin–orbit coupling, which is left out, narrows the least direct gap by 0.06 eV, and may move the onsets by as much.", "The remaining notes are on the crystal's structure and ground state.", "The crystal lies 8 meV per atom above another structure of this formula, a measured one (COD 2106986) in space group P2_1/c.", "At its size, the gap in r²SCAN+rVV10 is typically 20 to 40% too narrow, by our tests, and can be under half the real one."]}, "run_times": {"this_property": ["HSE06 single point with band energies (4 atoms, 144 k-points, bands at 5 k-points): 10 s on 16 vCPUs (AMD EPYC).", "r²SCAN+rVV10 single point with independent-particle optics (4 atoms, 160 k-points, 80-point k-mesh for the optics, 44 bands, k·p interpolation between the k-points): 23 s on 4 vCPUs (AMD EPYC).", "r²SCAN+rVV10 single point with independent-particle optics (4 atoms, 160 k-points, 1 k-point for the optics, 12 empty bands): 16 s on 4 vCPUs (AMD EPYC).", "Together these used 5.3 vCPU-minutes."]}}